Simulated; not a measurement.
{"material": "amorphous Ba₀.₆Al₀.₄O₁.₂ on 4H-SiC", "family": "amorphous insulators on GaN and silicon carbide", "design": {"channel": "4H-SiC", "host": "Ba", "guest": "Al", "share": 0.4, "nitrogen": 0}, "what": "one periodic stack of amorphous Ba₀.₆Al₀.₄O₁.₂ and 4H-SiC(0001), with two interfaces", "formula": "Al18Ba27C120H24O66Si120", "method": "Quenched from the melt with the learned potential PET-MAD, and partly relaxed in r²SCAN with the channel's inner planes held. The barriers use this stack's line-up, HSE06 edges for the channel, and dielectric-dependent PBE0 edges for the vibrating glass. The channel is two mirrored halves, whose backs are capped with hydrogen and face each other across a gap.", "check_against_measurements": {"summary": "Barriers for holes were compared with 18 photoemission values from three groups, mostly of simple oxides on GaN. A change of insulator within one group's values was 0.63 eV off, against 1.03 eV for predicting no change, but among the metal oxides alone it was hardly better than predicting no change. Barriers for electrons failed the same check (1.6 eV off, no better than no change), and oxynitrides, the interface's own dipole and the other properties are unchecked.", "properties": {"barrier for holes": {"bar": "missed, with an error in a change of 0.63 eV, where 0.5 was allowed and predicting no change gives 1.03", "least_change_taken_as_resolved": "0.65 eV"}}, "failed": {"barrier for electrons": "an error in a change of 1.63 eV, against a bar of 0.50 and 1.60 for predicting no change"}}, "known_limit": "Against 12 measured cases on GaN and SiC, ten of this method's conduction edges were within about 0.8 eV, as often high as low. MgO's was about 3 eV too low, and that of an oxide of Al and Ti 1.5 eV too high. So a change in the barrier for electrons between insulators was no better than predicting none.", "caveats": ["By our own rule, a cell is partly crystallised if its cations' strongest Bragg peak is over half a perfect crystal's. Glassy ones have 0.15 to 0.4 of it, and some lie between.", "The hybrid's gaps of these glasses can miss those of real films by about 2 eV either way. Silica's is 9.9 eV against a measured 8.9 (Afanas'ev and Stesmans, 2000), and MgO's barriers on GaN are 2.3 eV for holes and 0.1 for electrons, against a measured 1.2 and 2.8 (Supardan and colleagues, 2019)."], "quench_ps": 13.8, "partly_crystallised": false, "strongest_bragg_peak_of_the_cations": 0.194, "barriers_ev": {"electrons": 0.209, "holes": 2.011}, "r2scan_gap_at_one_k_point_ev": 1.738, "largest_force_left_ev_angstrom": 0.337, "structure_from_learned_potential": {"lattice_angstrom": [[9.228, 5.328, 0.0], [-9.228, 5.328, 0.0], [0.0, 0.0, 51.173]], "sites_fractional": [["Si", 0.9952, 0.5038, 0.5364], ["Si", 0.1667, 0.8368, 0.5384], ["Si", 0.9998, 0.0022, 0.5356], ["Si", 0.1651, 0.3351, 0.5334], ["Si", 0.3335, 0.6709, 0.5375], ["Si", 0.3312, 0.1688, 0.5359], ["Si", 0.4997, 0.5045, 0.5386], ["Si", 0.6639, 0.8381, 0.5383], ["Si", 0.5006, 0.0031, 0.5364], ["Si", 0.6651, 0.3372, 0.5353], ["Si", 0.833, 0.6728, 0.5354], ["Si", 0.834, 0.1703, 0.5245], ["C", 0.1642, 0.6681, 0.5247], ["C", 0.3334, 0.0025, 0.5241], ["C", 0.1648, 0.1675, 0.5223], ["C", 0.3333, 0.5031, 0.5239], ["C", 0.4998, 0.8365, 0.5239], ["C", 0.4986, 0.336, 0.5241], ["C", 0.6652, 0.672, 0.5244], ["C", 0.8327, 0.0014, 0.5232], ["C", 0.6664, 0.1708, 0.5225], ["C", 0.8312, 0.5033, 0.5229], ["C", 0.0009, 0.8374, 0.5237], ["C", 0.0002, 0.3404, 0.5223], ["Si", 0.1663, 0.6675, 0.4873], ["Si", 0.3326, 0.9995, 0.4871], ["Si", 0.1671, 0.1663, 0.486], ["Si", 0.3346, 0.5012, 0.4869], ["Si", 0.4992, 0.8329, 0.4871], ["Si", 0.4996, 0.3345, 0.4869], ["Si", 0.6654, 0.6672, 0.4873], ["Si", 0.8328, 0.9981, 0.4856], ["Si", 0.6649, 0.1671, 0.4852], ["Si", 0.8331, 0.5013, 0.4863], ["Si", 0.0009, 0.834, 0.4868], ["Si", 0.0013, 0.3363, 0.485], ["C", 0.1667, 0.5, 0.4741], ["C", 0.3333, 0.8333, 0.4741], ["C", 0.1667, 1.0, 0.4741], ["C", 0.3333, 0.3333, 0.4741], ["C", 0.5, 0.6667, 0.4741], ["C", 0.5, 0.1667, 0.4741], ["C", 0.6667, 0.5, 0.4741], ["C", 0.8333, 0.8333, 0.4741], ["C", 0.6667, 1.0, 0.4741], ["C", 0.8333, 0.3333, 0.4741], ["C", 0.0, 0.6667, 0.4741], ["C", 0.0, 0.1667, 0.4741], ["Si", 0.1667, 0.5, 0.4371], ["Si", 0.3333, 0.8333, 0.4371], ["Si", 0.1667, 1.0, 0.4371], ["Si", 0.3333, 0.3333, 0.4371], ["Si", 0.5, 0.6667, 0.4371], ["Si", 0.5, 0.1667, 0.4371], ["Si", 0.6667, 0.5, 0.4371], ["Si", 0.8333, 0.8333, 0.4371], ["Si", 0.6667, 1.0, 0.4371], ["Si", 0.8333, 0.3333, 0.4371], ["Si", 0.0, 0.6667, 0.4371], ["Si", 0.0, 0.1667, 0.4371], ["C", 0.1667, 0.6667, 0.4248], ["C", 0.3333, 0.0, 0.4248], ["C", 0.1667, 0.1667, 0.4248], ["C", 0.3333, 0.5, 0.4248], ["C", 0.5, 0.8333, 0.4248], ["C", 0.5, 0.3333, 0.4248], ["C", 0.6667, 0.6667, 0.4248], ["C", 0.8333, 0.0, 0.4248], ["C", 0.6667, 0.1667, 0.4248], ["C", 0.8333, 0.5, 0.4248], ["C", 0.0, 0.8333, 0.4248], ["C", 0.0, 0.3333, 0.4248], ["Si", 0.1667, 0.6667, 0.3879], ["Si", 0.3333, 0.0, 0.3879], ["Si", 0.1667, 0.1667, 0.3879], ["Si", 0.3333, 0.5, 0.3879], ["Si", 0.5, 0.8333, 0.3879], ["Si", 0.5, 0.3333, 0.3879], ["Si", 0.6667, 0.6667, 0.3879], ["Si", 0.8333, 0.0, 0.3879], ["Si", 0.6667, 0.1667, 0.3879], ["Si", 0.8333, 0.5, 0.3879], ["Si", 0.0, 0.8333, 0.3879], ["Si", 0.0, 0.3333, 0.3879], ["C", 1.0, 0.5, 0.3757], ["C", 0.1667, 0.8333, 0.3757], ["C", 0.0, 0.0, 0.3757], ["C", 0.1667, 0.3333, 0.3757], ["C", 0.3333, 0.6667, 0.3757], ["C", 0.3333, 0.1667, 0.3757], ["C", 0.5, 0.5, 0.3757], ["C", 0.6667, 0.8333, 0.3757], ["C", 0.5, 1.0, 0.3757], ["C", 0.6667, 0.3333, 0.3757], ["C", 0.8333, 0.6667, 0.3757], ["C", 0.8333, 0.1667, 0.3757], ["Si", 1.0, 0.5, 0.3387], ["Si", 0.1667, 0.8333, 0.3387], ["Si", 0.0, 0.0, 0.3387], ["Si", 0.1667, 0.3333, 0.3387], ["Si", 0.3333, 0.6667, 0.3387], ["Si", 0.3333, 0.1667, 0.3387], ["Si", 0.5, 0.5, 0.3387], ["Si", 0.6667, 0.8333, 0.3387], ["Si", 0.5, 1.0, 0.3387], ["Si", 0.6667, 0.3333, 0.3387], ["Si", 0.8333, 0.6667, 0.3387], ["Si", 0.8333, 0.1667, 0.3387], ["C", 0.1667, 0.6667, 0.3264], ["C", 0.3333, 0.0, 0.3264], ["C", 0.1667, 0.1667, 0.3264], ["C", 0.3333, 0.5, 0.3264], ["C", 0.5, 0.8333, 0.3264], ["C", 0.5, 0.3333, 0.3264], ["C", 0.6667, 0.6667, 0.3264], ["C", 0.8333, 0.0, 0.3264], ["C", 0.6667, 0.1667, 0.3264], ["C", 0.8333, 0.5, 0.3264], ["C", 0.0, 0.8333, 0.3264], ["C", 0.0, 0.3333, 0.3264], ["H", 0.1667, 0.6667, 0.3055], ["H", 0.3333, 0.0, 0.3055], ["H", 0.1667, 0.1667, 0.3055], ["H", 0.3333, 0.5, 0.3055], ["H", 0.5, 0.8333, 0.3055], ["H", 0.5, 0.3333, 0.3055], ["H", 0.6667, 0.6667, 0.3055], ["H", 0.8333, 0.0, 0.3055], ["H", 0.6667, 0.1667, 0.3055], ["H", 0.8333, 0.5, 0.3055], ["H", 0.0, 0.8333, 0.3055], ["H", 0.0, 0.3333, 0.3055], ["Si", 0.9972, 0.5089, 0.9991], ["Si", 0.1677, 0.8325, 0.0072], ["Si", 0.0022, 0.001, 0.9982], ["Si", 0.1667, 0.3342, 0.9991], ["Si", 0.3343, 0.6664, 0.9976], ["Si", 0.3348, 0.167, 0.9982], ["Si", 0.4956, 0.4988, 0.0007], ["Si", 0.6691, 0.8356, 0.0003], ["Si", 0.5054, 0.9991, 0.9995], ["Si", 0.6647, 0.3315, 0.0002], ["Si", 0.8223, 0.6582, 0.9995], ["Si", 0.8373, 0.1708, 0.9992], ["C", 0.169, 0.6669, 0.0126], ["C", 0.3362, 0.0006, 0.0116], ["C", 0.1676, 0.166, 0.0116], ["C", 0.3313, 0.5009, 0.0122], ["C", 0.4997, 0.8319, 0.0121], ["C", 0.4982, 0.3319, 0.0125], ["C", 0.6645, 0.6673, 0.0127], ["C", 0.8373, 0.0029, 0.012], ["C", 0.668, 0.1669, 0.0122], ["C", 0.8294, 0.4992, 0.0128], ["C", 0.9964, 0.8289, 0.0109], ["C", 0.0005, 0.3392, 0.0112], ["Si", 0.1674, 0.6657, 0.0498], ["Si", 0.3349, 0.001, 0.0496], ["Si", 0.1669, 0.1672, 0.0486], ["Si", 0.3331, 0.5003, 0.0489], ["Si", 0.5, 0.8327, 0.0489], ["Si", 0.4992, 0.3331, 0.0491], ["Si", 0.6661, 0.6665, 0.0493], ["Si", 0.8345, 0.0012, 0.0488], ["Si", 0.6674, 0.1668, 0.049], ["Si", 0.8322, 0.4994, 0.0493], ["Si", 0.9983, 0.8323, 0.0494], ["Si", 0.9997, 0.3342, 0.0485], ["C", 0.1667, 0.5, 0.0614], ["C", 0.3333, 0.8333, 0.0614], ["C", 0.1667, 1.0, 0.0614], ["C", 0.3333, 0.3333, 0.0614], ["C", 0.5, 0.6667, 0.0614], ["C", 0.5, 0.1667, 0.0614], ["C", 0.6667, 0.5, 0.0614], ["C", 0.8333, 0.8333, 0.0614], ["C", 0.6667, 1.0, 0.0614], ["C", 0.8333, 0.3333, 0.0614], ["C", 0.0, 0.6667, 0.0614], ["C", 0.0, 0.1667, 0.0614], ["Si", 0.1667, 0.5, 0.0984], ["Si", 0.3333, 0.8333, 0.0984], ["Si", 0.1667, 1.0, 0.0984], ["Si", 0.3333, 0.3333, 0.0984], ["Si", 0.5, 0.6667, 0.0984], ["Si", 0.5, 0.1667, 0.0984], ["Si", 0.6667, 0.5, 0.0984], ["Si", 0.8333, 0.8333, 0.0984], ["Si", 0.6667, 1.0, 0.0984], ["Si", 0.8333, 0.3333, 0.0984], ["Si", 0.0, 0.6667, 0.0984], ["Si", 0.0, 0.1667, 0.0984], ["C", 0.1667, 0.6667, 0.1107], ["C", 0.3333, 0.0, 0.1107], ["C", 0.1667, 0.1667, 0.1107], ["C", 0.3333, 0.5, 0.1107], ["C", 0.5, 0.8333, 0.1107], ["C", 0.5, 0.3333, 0.1107], ["C", 0.6667, 0.6667, 0.1107], ["C", 0.8333, 0.0, 0.1107], ["C", 0.6667, 0.1667, 0.1107], ["C", 0.8333, 0.5, 0.1107], ["C", 0.0, 0.8333, 0.1107], ["C", 0.0, 0.3333, 0.1107], ["Si", 0.1667, 0.6667, 0.1476], ["Si", 0.3333, 0.0, 0.1476], ["Si", 0.1667, 0.1667, 0.1476], ["Si", 0.3333, 0.5, 0.1476], ["Si", 0.5, 0.8333, 0.1476], ["Si", 0.5, 0.3333, 0.1476], ["Si", 0.6667, 0.6667, 0.1476], ["Si", 0.8333, 0.0, 0.1476], ["Si", 0.6667, 0.1667, 0.1476], ["Si", 0.8333, 0.5, 0.1476], ["Si", 0.0, 0.8333, 0.1476], ["Si", 0.0, 0.3333, 0.1476], ["C", 1.0, 0.5, 0.1598], ["C", 0.1667, 0.8333, 0.1598], ["C", 0.0, 0.0, 0.1598], ["C", 0.1667, 0.3333, 0.1598], ["C", 0.3333, 0.6667, 0.1598], ["C", 0.3333, 0.1667, 0.1598], ["C", 0.5, 0.5, 0.1598], ["C", 0.6667, 0.8333, 0.1598], ["C", 0.5, 1.0, 0.1598], ["C", 0.6667, 0.3333, 0.1598], ["C", 0.8333, 0.6667, 0.1598], ["C", 0.8333, 0.1667, 0.1598], ["Si", 1.0, 0.5, 0.1968], ["Si", 0.1667, 0.8333, 0.1968], ["Si", 0.0, 0.0, 0.1968], ["Si", 0.1667, 0.3333, 0.1968], ["Si", 0.3333, 0.6667, 0.1968], ["Si", 0.3333, 0.1667, 0.1968], ["Si", 0.5, 0.5, 0.1968], ["Si", 0.6667, 0.8333, 0.1968], ["Si", 0.5, 1.0, 0.1968], ["Si", 0.6667, 0.3333, 0.1968], ["Si", 0.8333, 0.6667, 0.1968], ["Si", 0.8333, 0.1667, 0.1968], ["C", 0.1667, 0.6667, 0.2091], ["C", 0.3333, 0.0, 0.2091], ["C", 0.1667, 0.1667, 0.2091], ["C", 0.3333, 0.5, 0.2091], ["C", 0.5, 0.8333, 0.2091], ["C", 0.5, 0.3333, 0.2091], ["C", 0.6667, 0.6667, 0.2091], ["C", 0.8333, 0.0, 0.2091], ["C", 0.6667, 0.1667, 0.2091], ["C", 0.8333, 0.5, 0.2091], ["C", 0.0, 0.8333, 0.2091], ["C", 0.0, 0.3333, 0.2091], ["H", 0.1667, 0.6667, 0.23], ["H", 0.3333, 0.0, 0.23], ["H", 0.1667, 0.1667, 0.23], ["H", 0.3333, 0.5, 0.23], ["H", 0.5, 0.8333, 0.23], ["H", 0.5, 0.3333, 0.23], ["H", 0.6667, 0.6667, 0.23], ["H", 0.8333, 0.0, 0.23], ["H", 0.6667, 0.1667, 0.23], ["H", 0.8333, 0.5, 0.23], ["H", 0.0, 0.8333, 0.23], ["H", 0.0, 0.3333, 0.23], ["O", 0.6814, 0.8647, 0.5694], ["Ba", 0.1033, 0.4633, 0.9365], ["O", 0.002, 0.0145, 0.5677], ["Ba", 0.0212, 0.8295, 0.6113], ["O", 0.4039, 0.5591, 0.6335], ["Al", 0.1536, 0.1727, 0.5795], ["O", 0.0034, 0.942, 0.9045], ["O", 0.8002, 0.235, 0.7227], ["O", 0.8307, 0.1632, 0.9672], ["O", 0.9971, 0.9441, 0.8254], ["O", 0.5647, 0.3175, 0.78], ["O", 0.845, 0.7293, 0.6591], ["Ba", 0.4667, 0.3251, 0.6084], ["O", 0.8333, 0.6624, 0.8306], ["O", 0.31, 0.1728, 0.5676], ["O", 0.0531, 0.4847, 0.7458], ["Ba", 0.182, 0.1716, 0.9349], ["Ba", 0.0404, 0.2137, 0.6535], ["O", 0.114, 0.8287, 0.8623], ["O", 0.1621, 0.2151, 0.6115], ["O", 0.3254, 0.6621, 0.9663], ["Ba", 0.3338, 0.792, 0.8777], ["O", 0.5442, 0.9343, 0.6508], ["O", 0.0217, 0.8619, 0.706], ["O", 0.434, 0.8464, 0.7832], ["Ba", 0.4146, 0.4232, 0.8807], ["O", 0.8387, 0.4797, 0.7065], ["O", 0.233, 0.208, 0.8104], ["Al", 0.0523, 0.4191, 0.7772], ["O", 0.4011, 0.7978, 0.831], ["O", 0.3037, 0.2836, 0.7566], ["O", 0.7763, 0.5226, 0.6121], ["O", 0.6762, 0.3403, 0.5673], ["Ba", 0.8245, 0.8061, 0.7803], ["Al", 0.9699, 0.8927, 0.6741], ["Ba", 0.8927, 0.507, 0.6534], ["O", 0.527, 0.004, 0.9679], ["O", 0.5017, 0.4988, 0.9691], ["Ba", 0.3743, 0.882, 0.6037], ["O", 0.6237, 0.7472, 0.8138], ["Al", 0.6271, 0.125, 0.6457], ["Ba", 0.0205, 0.7914, 0.9406], ["O", 0.2126, 0.5603, 0.7915], ["O", 0.6748, 0.8504, 0.9686], ["O", 0.0336, 0.2321, 0.7795], ["Ba", 0.7067, 0.3856, 0.8213], ["Ba", 0.3385, 0.038, 0.6778], ["O", 0.8912, 0.3427, 0.7963], ["Ba", 0.9865, 0.0945, 0.7273], ["Ba", 0.8279, 0.991, 0.8803], ["Ba", 0.1487, 0.8094, 0.7413], ["O", 0.5658, 0.5415, 0.7485], ["O", 0.7949, 0.6402, 0.9675], ["Ba", 0.5229, 0.1559, 0.9285], ["Ba", 0.4061, 0.4709, 0.8], ["O", 0.9784, 0.187, 0.8364], ["O", 0.1835, 0.1403, 0.8666], ["Al", 0.4934, 0.3528, 0.7513], ["O", 0.6405, 0.2108, 0.6771], ["O", 0.008, 0.9868, 0.967], ["O", 0.1682, 0.8418, 0.5697], ["O", 0.1353, 0.3128, 0.5647], ["Al", 0.8983, 0.1864, 0.8071], ["O", 0.0007, 0.5492, 0.9687], ["O", 0.8025, 0.2103, 0.6318], ["O", 0.5011, 0.5067, 0.5698], ["O", 0.2895, 0.0005, 0.9041], ["O", 0.3372, 0.6769, 0.5687], ["Al", 0.6896, 0.2993, 0.707], ["O", 0.1193, 0.001, 0.6546], ["Al", 0.1053, 0.124, 0.8353], ["Ba", 0.7873, 0.1471, 0.5849], ["O", 0.1243, 0.7624, 0.8077], ["Al", 0.6751, 0.6713, 0.8411], ["Al", 0.6843, 0.0052, 0.9539], ["O", 0.7143, 0.8702, 0.7386], ["Ba", 0.523, 0.6825, 0.9303], ["O", 0.482, 0.1309, 0.6311], ["Al", 0.2727, 0.7377, 0.8044], ["Al", 0.1479, 0.9766, 0.8829], ["Ba", 0.7356, 0.6602, 0.7083], ["Al", 0.9615, 0.4136, 0.7161], ["O", 0.5862, 0.4456, 0.9218], ["O", 0.7131, 0.0431, 0.806], ["O", 0.8394, 0.6659, 0.5671], ["Ba", 0.6224, 0.1263, 0.7638], ["O", 0.1649, 0.3307, 0.968], ["Ba", 0.65, 0.9715, 0.6967], ["O", 0.8879, 0.9978, 0.6819], ["O", 0.3648, 0.8405, 0.7131], ["O", 0.1471, 0.6824, 0.6334], ["Ba", 0.3069, 0.6616, 0.6671], ["Al", 0.6401, 0.4786, 0.954], ["Ba", 0.4214, 0.6811, 0.7446], ["O", 0.5383, 0.2711, 0.7248], ["O", 0.6625, 0.3404, 0.9684], ["Al", 0.1682, 0.1642, 0.7784], ["O", 0.0678, 0.4204, 0.6899], ["O", 0.5472, 0.4831, 0.8397], ["Ba", 0.6329, 0.6961, 0.61], ["O", 0.3417, 0.1535, 0.9671], ["O", 0.2968, 0.5651, 0.9011], ["O", 0.6561, 0.9864, 0.9206], ["O", 0.6519, 0.7382, 0.8706], ["Al", 0.0239, 0.7971, 0.8319], ["Ba", 0.1936, 0.4939, 0.602], ["Al", 0.8172, 0.504, 0.5806], ["O", 0.9675, 0.4837, 0.5686], ["O", 0.0755, 0.9938, 0.764], ["O", 0.5282, 0.0302, 0.567], ["Al", 0.5574, 0.8681, 0.8104]]}, "structure_after_r2scan": {"lattice_angstrom": [[9.228, 5.328, 0.0], [-9.228, 5.328, 0.0], [0.0, 0.0, 51.173]], "sites_fractional": [["Si", 0.9963, 0.5012, 0.5361], ["Si", 0.1663, 0.8336, 0.5387], ["Si", 0.9992, 0.9987, 0.5357], ["Si", 0.1644, 0.3305, 0.5339], ["Si", 0.3334, 0.6673, 0.5373], ["Si", 0.3306, 0.1656, 0.5355], ["Si", 0.4981, 0.4998, 0.5379], ["Si", 0.6632, 0.8384, 0.5375], ["Si", 0.4975, 0.9999, 0.5359], ["Si", 0.6649, 0.3352, 0.535], ["Si", 0.8321, 0.6701, 0.5354], ["Si", 0.8338, 0.1676, 0.5263], ["C", 0.1648, 0.6662, 0.5247], ["C", 0.3313, 0.9995, 0.5239], ["C", 0.1644, 0.1647, 0.5223], ["C", 0.332, 0.4995, 0.524], ["C", 0.498, 0.8341, 0.5236], ["C", 0.4983, 0.3331, 0.5238], ["C", 0.6644, 0.6699, 0.5246], ["C", 0.833, 0.9996, 0.523], ["C", 0.6661, 0.1682, 0.5228], ["C", 0.8315, 0.5016, 0.5229], ["C", 0.0002, 0.8341, 0.5239], ["C", 0.9999, 0.3371, 0.5225], ["Si", 0.1663, 0.6672, 0.4874], ["Si", 0.332, 0.9988, 0.487], ["Si", 0.1669, 0.1658, 0.4861], ["Si", 0.334, 0.5002, 0.487], ["Si", 0.4988, 0.8324, 0.487], ["Si", 0.4996, 0.3338, 0.4868], ["Si", 0.6653, 0.667, 0.4873], ["Si", 0.8331, 0.9984, 0.4855], ["Si", 0.6654, 0.1667, 0.4853], ["Si", 0.8332, 0.5011, 0.4864], ["Si", 0.0009, 0.8336, 0.4869], ["Si", 0.001, 0.3353, 0.4852], ["C", 0.1667, 0.5, 0.4741], ["C", 0.3333, 0.8333, 0.4741], ["C", 0.1667, 1.0, 0.4741], ["C", 0.3333, 0.3333, 0.4741], ["C", 0.5, 0.6667, 0.4741], ["C", 0.5, 0.1667, 0.4741], ["C", 0.6667, 0.5, 0.4741], ["C", 0.8333, 0.8333, 0.4741], ["C", 0.6667, 1.0, 0.4741], ["C", 0.8333, 0.3333, 0.4741], ["C", 0.0, 0.6667, 0.4741], ["C", 0.0, 0.1667, 0.4741], ["Si", 0.1667, 0.5, 0.4371], ["Si", 0.3333, 0.8333, 0.4371], ["Si", 0.1667, 1.0, 0.4371], ["Si", 0.3333, 0.3333, 0.4371], ["Si", 0.5, 0.6667, 0.4371], ["Si", 0.5, 0.1667, 0.4371], ["Si", 0.6667, 0.5, 0.4371], ["Si", 0.8333, 0.8333, 0.4371], ["Si", 0.6667, 1.0, 0.4371], ["Si", 0.8333, 0.3333, 0.4371], ["Si", 0.0, 0.6667, 0.4371], ["Si", 0.0, 0.1667, 0.4371], ["C", 0.1667, 0.6667, 0.4248], ["C", 0.3333, 0.0, 0.4248], ["C", 0.1667, 0.1667, 0.4248], ["C", 0.3333, 0.5, 0.4248], ["C", 0.5, 0.8333, 0.4248], ["C", 0.5, 0.3333, 0.4248], ["C", 0.6667, 0.6667, 0.4248], ["C", 0.8333, 0.0, 0.4248], ["C", 0.6667, 0.1667, 0.4248], ["C", 0.8333, 0.5, 0.4248], ["C", 0.0, 0.8333, 0.4248], ["C", 0.0, 0.3333, 0.4248], ["Si", 0.1667, 0.6667, 0.3879], ["Si", 0.3333, 0.0, 0.3879], ["Si", 0.1667, 0.1667, 0.3879], ["Si", 0.3333, 0.5, 0.3879], ["Si", 0.5, 0.8333, 0.3879], ["Si", 0.5, 0.3333, 0.3879], ["Si", 0.6667, 0.6667, 0.3879], ["Si", 0.8333, 0.0, 0.3879], ["Si", 0.6667, 0.1667, 0.3879], ["Si", 0.8333, 0.5, 0.3879], ["Si", 0.0, 0.8333, 0.3879], ["Si", 0.0, 0.3333, 0.3879], ["C", 1.0, 0.5, 0.3757], ["C", 0.1667, 0.8333, 0.3757], ["C", 0.0, 0.0, 0.3757], ["C", 0.1667, 0.3333, 0.3757], ["C", 0.3333, 0.6667, 0.3757], ["C", 0.3333, 0.1667, 0.3757], ["C", 0.5, 0.5, 0.3757], ["C", 0.6667, 0.8333, 0.3757], ["C", 0.5, 1.0, 0.3757], ["C", 0.6667, 0.3333, 0.3757], ["C", 0.8333, 0.6667, 0.3757], ["C", 0.8333, 0.1667, 0.3757], ["Si", 1.0, 0.5, 0.3387], ["Si", 0.1667, 0.8333, 0.3387], ["Si", 0.0, 0.0, 0.3387], ["Si", 0.1667, 0.3333, 0.3387], ["Si", 0.3333, 0.6667, 0.3387], ["Si", 0.3333, 0.1667, 0.3387], ["Si", 0.5, 0.5, 0.3387], ["Si", 0.6667, 0.8333, 0.3387], ["Si", 0.5, 1.0, 0.3387], ["Si", 0.6667, 0.3333, 0.3387], ["Si", 0.8333, 0.6667, 0.3387], ["Si", 0.8333, 0.1667, 0.3387], ["C", 0.1667, 0.6667, 0.3264], ["C", 0.3333, 0.0, 0.3264], ["C", 0.1667, 0.1667, 0.3264], ["C", 0.3333, 0.5, 0.3264], ["C", 0.5, 0.8333, 0.3264], ["C", 0.5, 0.3333, 0.3264], ["C", 0.6667, 0.6667, 0.3264], ["C", 0.8333, 0.0, 0.3264], ["C", 0.6667, 0.1667, 0.3264], ["C", 0.8333, 0.5, 0.3264], ["C", 0.0, 0.8333, 0.3264], ["C", 0.0, 0.3333, 0.3264], ["H", 0.1667, 0.6667, 0.3055], ["H", 0.3333, 0.0, 0.3055], ["H", 0.1667, 0.1667, 0.3055], ["H", 0.3333, 0.5, 0.3055], ["H", 0.5, 0.8333, 0.3055], ["H", 0.5, 0.3333, 0.3055], ["H", 0.6667, 0.6667, 0.3055], ["H", 0.8333, 0.0, 0.3055], ["H", 0.6667, 0.1667, 0.3055], ["H", 0.8333, 0.5, 0.3055], ["H", 0.0, 0.8333, 0.3055], ["H", 0.0, 0.3333, 0.3055], ["Si", 0.9972, 0.5061, 0.9994], ["Si", 0.1683, 0.8315, 0.0079], ["Si", 0.0017, 0.0, 0.9985], ["Si", 0.1674, 0.3329, 0.9991], ["Si", 0.3335, 0.6651, 0.9981], ["Si", 0.3339, 0.1651, 0.9984], ["Si", 0.4968, 0.4974, 0.0008], ["Si", 0.6687, 0.834, 0.0005], ["Si", 0.5057, 0.9975, 0.9997], ["Si", 0.6652, 0.3301, 0.0005], ["Si", 0.8231, 0.6571, 0.9995], ["Si", 0.8368, 0.1688, 0.9992], ["C", 0.1684, 0.6653, 0.0129], ["C", 0.3369, 0.9996, 0.0117], ["C", 0.1675, 0.1651, 0.0116], ["C", 0.332, 0.4994, 0.012], ["C", 0.4996, 0.8305, 0.0122], ["C", 0.4983, 0.3303, 0.0124], ["C", 0.6651, 0.6663, 0.0126], ["C", 0.8367, 0.0013, 0.0121], ["C", 0.6682, 0.1658, 0.0122], ["C", 0.8299, 0.4978, 0.0129], ["C", 0.9967, 0.8281, 0.011], ["C", 0.0009, 0.3372, 0.011], ["Si", 0.1673, 0.6655, 0.0499], ["Si", 0.3351, 0.0008, 0.0497], ["Si", 0.1669, 0.1671, 0.0485], ["Si", 0.3333, 0.5001, 0.0488], ["Si", 0.4999, 0.8323, 0.0489], ["Si", 0.499, 0.3327, 0.049], ["Si", 0.666, 0.6663, 0.0492], ["Si", 0.8344, 0.0011, 0.0488], ["Si", 0.6675, 0.1665, 0.049], ["Si", 0.8321, 0.499, 0.0492], ["Si", 0.9982, 0.832, 0.0495], ["Si", 0.9996, 0.3337, 0.0484], ["C", 0.1667, 0.5, 0.0614], ["C", 0.3333, 0.8333, 0.0614], ["C", 0.1667, 1.0, 0.0614], ["C", 0.3333, 0.3333, 0.0614], ["C", 0.5, 0.6667, 0.0614], ["C", 0.5, 0.1667, 0.0614], ["C", 0.6667, 0.5, 0.0614], ["C", 0.8333, 0.8333, 0.0614], ["C", 0.6667, 1.0, 0.0614], ["C", 0.8333, 0.3333, 0.0614], ["C", 0.0, 0.6667, 0.0614], ["C", 0.0, 0.1667, 0.0614], ["Si", 0.1667, 0.5, 0.0984], ["Si", 0.3333, 0.8333, 0.0984], ["Si", 0.1667, 1.0, 0.0984], ["Si", 0.3333, 0.3333, 0.0984], ["Si", 0.5, 0.6667, 0.0984], ["Si", 0.5, 0.1667, 0.0984], ["Si", 0.6667, 0.5, 0.0984], ["Si", 0.8333, 0.8333, 0.0984], ["Si", 0.6667, 1.0, 0.0984], ["Si", 0.8333, 0.3333, 0.0984], ["Si", 0.0, 0.6667, 0.0984], ["Si", 0.0, 0.1667, 0.0984], ["C", 0.1667, 0.6667, 0.1107], ["C", 0.3333, 0.0, 0.1107], ["C", 0.1667, 0.1667, 0.1107], ["C", 0.3333, 0.5, 0.1107], ["C", 0.5, 0.8333, 0.1107], ["C", 0.5, 0.3333, 0.1107], ["C", 0.6667, 0.6667, 0.1107], ["C", 0.8333, 0.0, 0.1107], ["C", 0.6667, 0.1667, 0.1107], ["C", 0.8333, 0.5, 0.1107], ["C", 0.0, 0.8333, 0.1107], ["C", 0.0, 0.3333, 0.1107], ["Si", 0.1667, 0.6667, 0.1476], ["Si", 0.3333, 0.0, 0.1476], ["Si", 0.1667, 0.1667, 0.1476], ["Si", 0.3333, 0.5, 0.1476], ["Si", 0.5, 0.8333, 0.1476], ["Si", 0.5, 0.3333, 0.1476], ["Si", 0.6667, 0.6667, 0.1476], ["Si", 0.8333, 0.0, 0.1476], ["Si", 0.6667, 0.1667, 0.1476], ["Si", 0.8333, 0.5, 0.1476], ["Si", 0.0, 0.8333, 0.1476], ["Si", 0.0, 0.3333, 0.1476], ["C", 1.0, 0.5, 0.1598], ["C", 0.1667, 0.8333, 0.1598], ["C", 0.0, 0.0, 0.1598], ["C", 0.1667, 0.3333, 0.1598], ["C", 0.3333, 0.6667, 0.1598], ["C", 0.3333, 0.1667, 0.1598], ["C", 0.5, 0.5, 0.1598], ["C", 0.6667, 0.8333, 0.1598], ["C", 0.5, 1.0, 0.1598], ["C", 0.6667, 0.3333, 0.1598], ["C", 0.8333, 0.6667, 0.1598], ["C", 0.8333, 0.1667, 0.1598], ["Si", 1.0, 0.5, 0.1968], ["Si", 0.1667, 0.8333, 0.1968], ["Si", 0.0, 0.0, 0.1968], ["Si", 0.1667, 0.3333, 0.1968], ["Si", 0.3333, 0.6667, 0.1968], ["Si", 0.3333, 0.1667, 0.1968], ["Si", 0.5, 0.5, 0.1968], ["Si", 0.6667, 0.8333, 0.1968], ["Si", 0.5, 1.0, 0.1968], ["Si", 0.6667, 0.3333, 0.1968], ["Si", 0.8333, 0.6667, 0.1968], ["Si", 0.8333, 0.1667, 0.1968], ["C", 0.1667, 0.6667, 0.2091], ["C", 0.3333, 0.0, 0.2091], ["C", 0.1667, 0.1667, 0.2091], ["C", 0.3333, 0.5, 0.2091], ["C", 0.5, 0.8333, 0.2091], ["C", 0.5, 0.3333, 0.2091], ["C", 0.6667, 0.6667, 0.2091], ["C", 0.8333, 0.0, 0.2091], ["C", 0.6667, 0.1667, 0.2091], ["C", 0.8333, 0.5, 0.2091], ["C", 0.0, 0.8333, 0.2091], ["C", 0.0, 0.3333, 0.2091], ["H", 0.1667, 0.6667, 0.23], ["H", 0.3333, 0.0, 0.23], ["H", 0.1667, 0.1667, 0.23], ["H", 0.3333, 0.5, 0.23], ["H", 0.5, 0.8333, 0.23], ["H", 0.5, 0.3333, 0.23], ["H", 0.6667, 0.6667, 0.23], ["H", 0.8333, 0.0, 0.23], ["H", 0.6667, 0.1667, 0.23], ["H", 0.8333, 0.5, 0.23], ["H", 0.0, 0.8333, 0.23], ["H", 0.0, 0.3333, 0.23], ["O", 0.6786, 0.8691, 0.5686], ["Ba", 0.0812, 0.4401, 0.9366], ["O", 0.0013, 0.0069, 0.5677], ["Ba", 0.0279, 0.8045, 0.6149], ["O", 0.4164, 0.5728, 0.6318], ["Al", 0.1529, 0.1621, 0.5798], ["O", 0.0023, 0.9162, 0.9062], ["O", 0.8115, 0.2042, 0.7226], ["O", 0.8307, 0.1608, 0.967], ["O", 0.0088, 0.9162, 0.8278], ["O", 0.579, 0.2766, 0.7823], ["O", 0.8802, 0.7031, 0.6654], ["Ba", 0.4731, 0.3084, 0.6074], ["O", 0.8472, 0.6329, 0.8317], ["O", 0.3109, 0.1677, 0.5673], ["O", 0.07, 0.4422, 0.7475], ["Ba", 0.1753, 0.1634, 0.935], ["Ba", 0.0546, 0.1868, 0.6551], ["O", 0.1195, 0.8012, 0.8649], ["O", 0.1738, 0.2023, 0.6122], ["O", 0.3219, 0.6609, 0.9667], ["Ba", 0.3361, 0.7719, 0.8807], ["O", 0.5096, 0.926, 0.659], ["O", 0.0661, 0.8527, 0.7102], ["O", 0.4439, 0.8092, 0.7863], ["Ba", 0.4268, 0.4173, 0.8821], ["O", 0.8583, 0.4567, 0.71], ["O", 0.247, 0.1794, 0.8139], ["Al", 0.065, 0.3824, 0.7795], ["O", 0.4122, 0.7633, 0.8342], ["O", 0.3203, 0.252, 0.7601], ["O", 0.7932, 0.5153, 0.6126], ["O", 0.6775, 0.3401, 0.5672], ["Ba", 0.8374, 0.7749, 0.7828], ["Al", 0.0057, 0.8721, 0.6782], ["Ba", 0.8961, 0.4765, 0.6549], ["O", 0.5279, 0.0003, 0.9679], ["O", 0.5057, 0.4958, 0.969], ["Ba", 0.3756, 0.8677, 0.6031], ["O", 0.6355, 0.7144, 0.8157], ["Al", 0.6316, 0.1061, 0.6484], ["Ba", 0.0463, 0.793, 0.9442], ["O", 0.2215, 0.5256, 0.7944], ["O", 0.6743, 0.8477, 0.9686], ["O", 0.0461, 0.1959, 0.7826], ["Ba", 0.7193, 0.3518, 0.8233], ["Ba", 0.3583, 0.0178, 0.6883], ["O", 0.9032, 0.3086, 0.7982], ["Ba", 0.0076, 0.0673, 0.7304], ["Ba", 0.8257, 0.9579, 0.8816], ["Ba", 0.1704, 0.7834, 0.7478], ["O", 0.5856, 0.5122, 0.7528], ["O", 0.7985, 0.6387, 0.9673], ["Ba", 0.5163, 0.1481, 0.9298], ["Ba", 0.4186, 0.4407, 0.8024], ["O", 0.9871, 0.156, 0.8392], ["O", 0.1933, 0.1133, 0.8697], ["Al", 0.5107, 0.3225, 0.7546], ["O", 0.6484, 0.2096, 0.6777], ["O", 0.0076, 0.9856, 0.9672], ["O", 0.1687, 0.8348, 0.5702], ["O", 0.136, 0.304, 0.5652], ["Al", 0.9076, 0.1527, 0.8096], ["O", 0.0015, 0.5436, 0.9688], ["O", 0.8079, 0.152, 0.6384], ["O", 0.4981, 0.4955, 0.5694], ["O", 0.2827, 0.9635, 0.908], ["O", 0.3396, 0.6698, 0.5687], ["Al", 0.7051, 0.2791, 0.7091], ["O", 0.1518, 0.9811, 0.658], ["Al", 0.1163, 0.0957, 0.8384], ["Ba", 0.7602, 0.1478, 0.5888], ["O", 0.1394, 0.734, 0.8104], ["Al", 0.689, 0.6388, 0.8427], ["Al", 0.6852, 0.0019, 0.9538], ["O", 0.7336, 0.8454, 0.7406], ["Ba", 0.5079, 0.6696, 0.9334], ["O", 0.5457, 0.1343, 0.6223], ["Al", 0.284, 0.7026, 0.8077], ["Al", 0.149, 0.9475, 0.8857], ["Ba", 0.7667, 0.6434, 0.7124], ["Al", 0.977, 0.3836, 0.7176], ["O", 0.5875, 0.4347, 0.9222], ["O", 0.7221, 0.0098, 0.8086], ["O", 0.8349, 0.6598, 0.5674], ["Ba", 0.6244, 0.0797, 0.7641], ["O", 0.167, 0.3292, 0.9676], ["Ba", 0.6763, 0.951, 0.6969], ["O", 0.9133, 0.9681, 0.6855], ["O", 0.4021, 0.8439, 0.7223], ["O", 0.1459, 0.6551, 0.6332], ["Ba", 0.3117, 0.6483, 0.6668], ["Al", 0.6453, 0.4768, 0.9542], ["Ba", 0.4414, 0.6551, 0.7468], ["O", 0.5522, 0.2436, 0.7272], ["O", 0.6633, 0.3369, 0.9685], ["Al", 0.184, 0.1325, 0.782], ["O", 0.0821, 0.3965, 0.6907], ["O", 0.5628, 0.4509, 0.8413], ["Ba", 0.6367, 0.6876, 0.6032], ["O", 0.3376, 0.1479, 0.967], ["O", 0.2867, 0.5384, 0.9029], ["O", 0.6596, 0.9839, 0.9203], ["O", 0.6575, 0.7033, 0.8717], ["Al", 0.0361, 0.7693, 0.8339], ["Ba", 0.198, 0.4828, 0.602], ["Al", 0.8235, 0.5015, 0.5802], ["O", 0.9709, 0.4806, 0.5683], ["O", 0.0928, 0.962, 0.7678], ["O", 0.5173, 0.0242, 0.5667], ["Al", 0.5677, 0.8344, 0.8134]]}, "definitions": "The barrier for holes is the channel's valence edge less the insulator's, and that for electrons is the insulator's conduction edge less the channel's. By our own rule, the glass's valence edge passes over one filled level for every 20 anions, which in oxides usually puts it 0.2 to 0.7 eV under the highest, and with nitrogen can put it further. Its conduction edge passes over up to as many empty levels that are spread over fewer than ten atoms.", "run_times": ["r²SCAN and HSE06 on the channel's crystal (8 atoms): 8 s on 16 vCPUs (Intel Xeon).", "melt, quench and vibrations of the glass with PET-MAD, 6 runs (99 atoms): 1,309 to 2,111 s each on 4 vCPUs (AMD EPYC).", "r²SCAN relaxation of the glass in the DFT code, 6 runs (99 atoms): 98 to 584 s each on 16 vCPUs (AMD EPYC).", "levels of the glass in the DFT code, once with HSE06 and twice with dielectric-dependent PBE0, 6 runs (99 atoms): 202 to 371 s each on 16 vCPUs (AMD EPYC).", "melt and quench of the insulator on the channel with PET-MAD, 10 runs (279 atoms): 486 to 1,387 s each on 16 vCPUs (AMD EPYC, Intel Xeon).", "r²SCAN relaxation of the stack in the DFT code, 10 runs (375 atoms): 350 to 1,085 s each on 16 vCPUs (Intel Xeon)."]}